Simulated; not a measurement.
{"film": "amorphous In–Ga–Zn oxide (In:Ga:Zn = 1:4:1)", "defect": "one H in an oxygen vacancy", "method": "Plane-wave PAW DFT in VASP 6.6.1, with the potentials In_d, Ga_d_GW, Zn, O and H, at 450 eV, in a periodic amorphous cell of about 72 metal atoms, made self-consistent at the one k-point (¼, ¼, ¼). Each run begins with a rough one in PBEsol, which in a charged cell gives a BRMIX warning, as it starts from neutral atoms. Every run is a single point at a structure that r²SCAN relaxed in our DFT code, in a cell that a learned potential had quenched. A defect's structure is a minimum from a search about one site. It needn't be the lowest there, nor its charge the stable one. The cell has one defect for about 100 O, and a uniform background cancels any charge. Its O are matched to the perfect film's by the least movement, which also names any vacant site, and a distance from the defect is from the nearest of that site and its H. r²SCAN and LAK are meta-GGAs, and HSE06 is a screened hybrid. A shift is a core electron's binding energy, as XPS sees it, less its element's mean in the perfect cell. An initial-state shift has no hole, and is that of the depth of r²SCAN's 1s level, for the metals too. A shift with the hole comes from the cost in total energy of taking an electron from one atom's O 1s, In 3d, Ga 2p or Zn 2p shell and out of the cell, while the valence electrons relax, without spin, and the atoms and the other core electrons are held. That cost less the 1s level's depth is set against its mean over eight O, or two atoms of that metal, drawn at random from the perfect cell, and the difference is added to the initial-state shift. A defect's cell is aligned with the perfect one on the levels of the half of the atoms that lie furthest from the defect. The atoms described are any hydroxyl's O, the nearest metal to any H on metal and, where electrons are trapped, the nearby metal or pair of metals whose spheres gain most s electrons in r²SCAN. Beside an H, those must also match the metals that hold the electrons in our DFT code. If that leaves no O or no metal, the most changed one is added, which is that within 4 Å whose 1s level the defect moves most, up or down. In, Ga and Zn count as bonded to O within 2.65, 2.35 and 2.5 Å, and to H within 2.45, 2.2 and 2.25, and H to O within 1.3.", "film's_making": "The film is modelled by 8 cubic, periodic and stoichiometric cells of 174 atoms, with no surface and no hydrogen of their own. A learned potential cooled each from a melt, at 10 K/ps from 1,900 to 700 K, at no pressure. r²SCAN relaxed the cells to zero pressure, though a cube keeps a shear stress of about 1 GPa, and aged them: it put a vacancy (neutral, and +2) or a proton at each O, or a hydride beside each metal atom, relaxed, undid that and relaxed again, and kept any form that was over 0.04 eV lower with no O–O or metal–metal bond. A wider search can still find lower ones. A sputtered or ALD film isn't made so, and its structure may differ.", "known_errors": "An initial-state shift can have the wrong sign beside a defect: in our first 450 or so defects, r²SCAN's hole added 0.4 to 1.0 eV at a hydroxyl, and took 0.3 to 1.0 eV from a metal with trapped electrons, 0.2 ± 0.1 from a hydride's metal and 0.1 ± 0.2 from an O beside a vacancy. Beside a charged defect that was alone, with no free carriers, the shifts would be roughly 0.2 eV higher for each positive charge and lower for each negative one, which can be 100% of them, and that isn't added. The few drawn atoms leave the zero of the shifts with a hole unsure by about 0.04 eV, or 8% of a shift of 0.5 eV. In five defects' cells, a cutoff of 600 eV or four k-points moved r²SCAN's shifts by at most 0.01 eV, or 2% of their mean size. Between gases, such shifts were within about 5% of those of PySCF with all electrons, though each metal had only two or three gases. No larger cell was tried, and no second code has repeated a film.", "lab_check": "Against hydroxyls' measured O 1s shifts in eight crystalline hydroxides and oxyhydroxides, r²SCAN's were 14% (0.16 eV) off on average, mostly too small, which passes our bar of 25%. LAK's and HSE06's were 12% off. In amorphous InGaZnO₄, ZnGa₂O₄ and ZnAl₂O₄, seven separations of O 1s from a metal's line, less the same in that metal's own oxide, were 92% (0.23 eV) off in r²SCAN, which misses that bar, though the sources themselves scatter by 0.1 to 0.3 eV. The shifts of metal–metal bonds in GaSe and InSe had the right sign and were 33% too small, but are too few for a test. No shift at a vacancy or a hydride was checked.", "series": "XPS shifts: single H atoms in oxygen vacancies in amorphous In–Ga–Zn oxide (In:Ga:Zn = 1:4:1)", "cell": {"name": "cell 2, site 164", "atoms_with_no_defect": "In12 Ga48 Zn12 O102", "side_Å": 12.82, "film's_density_g/cm³": 5.53}, "charge": "−1", "hydrogen_is": "H on metal", "metals_about_the_vacant_site_in_the_perfect_film": "Ga3", "atoms_within_4_Å_of_the_defect_or_described_below,_by_their_numbers_in_this_cell,_xyz_in_Å": "the vacant site: 0.25 0.25 -0.07; H 173: 0.00 0.00 0.00; Ga 52: -1.31 0.42 0.86; Ga 13: -0.02 -0.68 -2.04; Ga 26: 1.41 1.46 1.63; O 79: -0.40 1.55 2.03; O 88: -2.27 -1.19 1.02; Ga 33: 2.17 -1.38 1.23; O 169: 2.95 0.46 0.90; O 144: -1.60 -1.64 -1.79; O 103: -2.61 1.30 -0.15; O 137: 1.09 -2.72 0.39; O 154: 1.29 -0.50 2.69; O 80: 1.80 2.85 0.47; Zn 71: 0.93 1.31 -2.98; Ga 57: -1.90 2.42 -1.40; O 84: 1.13 -2.19 -2.39; O 106: -0.92 3.51 -0.30; O 167: -1.00 1.97 -2.88; Ga 56: -3.03 -1.70 -0.61; O 155: 2.83 0.31 -2.51; O 105: 3.28 -1.67 -0.33; Ga 34: 3.79 0.21 -0.90; Zn 60: 0.85 3.96 -0.80", "about_this_form": ["In r²SCAN this form's highest filled level lies over the conduction edge or within 0.3 eV of it, so in a larger cell the band may take its electrons.", "Its H is bonded as at charge +1, and metals nearby trap the two further electrons. Except in Ga-rich films with no In, such forms nearly always lie over their site's form at +1 in HSE06, even with the Fermi level at the conduction edge."], "atoms": [{"line": "O 1s of atom 137", "is": "the most changed O within 4 Å", "neighbours_(and_how_many_O_each_metal_has)": "Ga at 1.91 Å (5 O), Ga at 1.98 Å (6 O), In at 2.13 Å (5 O)", "from_the_defect_Å": 2.95, "in_the_perfect_film": "Ga at 1.94 Å (4 O), Ga at 1.96 Å (5 O), In at 2.20 Å (5 O), Ga at 2.28 Å (6 O)", "moved_from_there_Å": 0.34, "initial-state_shift_in_r²SCAN_eV": -0.2, "of_which_the_change_from_the_perfect_film_eV": -0.7, "shift_with_the_hole_eV": {"r²SCAN": -0.41, "LAK": -0.4, "HSE06": -0.42}}, {"line": "Ga 2p of atom 52", "is": "the nearest metal to an H on metal", "neighbours": "O at 1.86, 1.87 and 1.88 Å; H at 1.62 Å; nearest metal Ga at 3.01 Å", "from_the_defect_Å": 1.62, "in_the_perfect_film": "O at 1.83, 1.85, 1.87 and 1.92 Å; nearest metal Ga at 2.89 Å", "moved_from_there_Å": 0.15, "initial-state_shift_in_r²SCAN_eV": 0.18, "of_which_the_change_from_the_perfect_film_eV": 0.02, "shift_with_the_hole_eV": {"r²SCAN": -0.1, "LAK": -0.13, "HSE06": -0.11}}, {"line": "Ga 2p of atom 13", "is": "a metal with a share of the trapped electrons", "neighbours": "O at 1.86 and 1.94 Å; H at 2.15 Å; nearest metal Zn at 2.40 Å", "from_the_defect_Å": 2.15, "in_the_perfect_film": "O at 1.82, 1.83, 1.84 and 1.94 Å; nearest metal Ga at 2.96 Å", "moved_from_there_Å": 1.19, "s_electrons_gained_in_r²SCAN": 0.27, "initial-state_shift_in_r²SCAN_eV": -0.32, "of_which_the_change_from_the_perfect_film_eV": -0.56, "shift_with_the_hole_eV": {"r²SCAN": -0.8, "LAK": -0.84, "HSE06": -0.86}}, {"line": "Zn 2p of atom 71", "is": "a metal with a share of the trapped electrons", "neighbours": "O at 1.99, 2.05, 2.15 and 2.20 Å; nearest metal Ga at 2.40 Å", "from_the_defect_Å": 3.17, "in_the_perfect_film": "O at 1.94, 1.97, 2.04 and 2.08 Å; nearest metal Ga at 3.20 Å", "moved_from_there_Å": 0.2, "s_electrons_gained_in_r²SCAN": 0.05, "initial-state_shift_in_r²SCAN_eV": 0.02, "of_which_the_change_from_the_perfect_film_eV": -0.2, "shift_with_the_hole_eV": {"r²SCAN": -0.51, "LAK": -0.57, "HSE06": -0.59}}], "other_atoms_within_4_Å": {"columns": "the atom (and its neighbours), its distance from the defect in Å, its initial-state shift in r²SCAN, and the change in that from the perfect film, in eV", "rows": ["Ga 26 (5 O) 2.39 0.14 0.10", "O 79 (InGa2) 2.55 -0.07 0.13", "O 88 (InGa2) 2.76 0.16 -0.14", "Ga 33 (5 O) 2.83 0.01 -0.16", "O 169 (Ga4) 2.88 0.32 -0.09", "O 144 (Ga2Zn) 2.91 -0.03 -0.19", "O 103 (Ga2Zn) 2.92 -0.07 -0.04", "O 154 (InGa3, was InGa2) 3.03 -0.25 0.11", "O 80 (Ga2Zn) 3.07 -0.37 0.08", "Ga 57 (4 O) 3.33 -0.40 -0.13", "O 84 (Ga3) 3.44 -0.20 -0.35", "O 106 (Ga2Zn) 3.47 -0.42 -0.05", "O 167 (InGaZn) 3.52 -0.75 -0.44", "Ga 56 (4 O) 3.53 0.05 -0.16", "O 155 (Ga2Zn) 3.55 -0.49 -0.61", "O 105 (Ga4) 3.60 -0.54 -0.20", "Ga 34 (5 O) 3.64 -0.21 -0.30", "Zn 60 (4 O, was 5 O) 3.82 -0.34 0.05"]}, "initial-state_shifts_in_r²SCAN_of_the_cell's_101_O": {"mean_change_from_the_perfect_film_of_the_13_within_4_Å_eV": -0.19, "greatest_eV": {"here": 1.16, "at_the_same_sites_in_the_perfect_film": 1.29}, "number_over_+0.8_eV": {"here": 1, "at_the_same_sites_in_the_perfect_film": 1}}, "rough_addition_to_the_shifts_beside_the_defect_if_it_were_alone,_with_no_background_or_free_carriers,_as_a_point_charge_in_the_film's_calculated_static_permittivity_eV": -0.22, "mean_seconds_for_one_hole_on_16_vCPUs,_with_the_last_two_starting_from_r²SCAN's_orbitals": {"the start in PBEsol": 306, "r²SCAN": 488, "LAK": 438, "HSE06": 3083}, "run_times": ["r²SCAN ground state, with core levels and field gradients, in VASP, 2 runs (174 atoms): 726 to 912 s each on 16 vCPUs (AMD EPYC).", "single points with a core hole in r²SCAN, then LAK, then HSE06, in VASP, 4 runs (174 atoms): 3,982 to 4,669 s each on 16 vCPUs (AMD EPYC, Intel Xeon).", "LAK ground state, with core levels and field gradients, in VASP (174 atoms): 886 s on 16 vCPUs (AMD EPYC).", "HSE06 ground state, with core levels and field gradients, in VASP (174 atoms): 3,443 s on 16 vCPUs (Intel Xeon)."]}